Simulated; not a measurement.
{"formula": "C2H3O7PU", "space_group": "P2_1/c", "property": "core-level binding energy in X-ray photoemission", "of": {"line": "O 1s"}, "method": {"name": "HSE06 without the valence electrons' spin–orbit coupling, with a core electron taken out of one atom in a supercell of 112 atoms, and the valence electrons relaxed (ΔSCF)", "program": "dft", "known_error": "In our tests without moments, this calculation in HSE06 missed 25 measured lines of B to Ti by 0.45 eV on average, mostly on the low side."}, "notes": ["The hole leaves the supercell charged. The DFT code adds 0.61 eV for its periodic images, with the electrons' permittivity of 2.7 to 3.1 that it gives in r²SCAN.", "Counted from the valence band's top, an energy tells as much of that top as of the atom's charge, and a spectrum that is counted from the Fermi level would lie higher.", "The sites of O are numbered as the structure lists them, and a value without a site is the mean over its atoms.", "The energies are the calculation's own, with no measured line to set their scale. In the supercell, the DFT code's search for a lower state of the electrons was off. Satellites, vibrations and surfaces are left out.", "The remaining notes are on the crystal's structure and ground state.", "Where empty 5f levels set the gap, that in r²SCAN+rVV10 can be far narrower than a hybrid functional's, and we haven't tested it against measurement.", "With spin–orbit coupling a gap in r²SCAN+rVV10 is usually too narrow, so it needn't be nearer the real one than the gap without."], "caution": "The crystal's structure or ground state is in some doubt; see the notes after the results.", "values": {"binding_energy_from_the_valence_band_top_eV": 528.01, "binding_energy_from_the_valence_band_top_by_site_eV": {"O1": 527.64, "O2": 527.96, "O3": 527.91, "O4": 527.68, "O5": 527.98, "O6": 529.27, "O7": 527.66}, "counted_from": "the valence band's top"}, "structure": {"cell": {"a": 6.679, "b": 7.118, "c": 13.97, "beta": 103.78}, "sites": [["U", "4e", 0.1452, 0.1681, 0.2375], ["H", "4e", 0.1077, 0.6228, 0.0441], ["H", "4e", 0.3433, 0.4967, 0.0683], ["H", "4e", 0.5007, 0.6293, 0.4422], ["C", "4e", 0.2717, 0.6294, 0.0812], ["C", "4e", 0.3658, 0.7084, 0.539], ["P", "4e", 0.2924, 0.6674, 0.2105], ["O", "4e", 0.0535, 0.2036, 0.1092], ["O", "4e", 0.1552, 0.6651, 0.7247], ["O", "4e", 0.1877, 0.5017, 0.2508], ["O", "4e", 0.2258, 0.1392, 0.3668], ["O", "4e", 0.379, 0.5533, 0.5787], ["O", "4e", 0.4301, 0.7547, 0.9599], ["O", "4e", 0.4846, 0.1957, 0.2362]], "relaxed_in": "r²SCAN+rVV10", "starting_structure": "a measured one from the Crystallography Open Database"}, "ground_state": {"method": "r²SCAN+rVV10", "program": "dft", "energy_above_hull_meV_per_atom": 128, "magnetic_order": "none"}, "notes_on_the_results": {"notes": ["The same calculation in plain r²SCAN gives a mean of 529.46 eV. Part of that difference is the core's own, and alike in all of the element's crystals.", "The remaining notes are on the crystal's structure and ground state.", "The ground state's band edges weren't searched for again with spin–orbit coupling, so its gap with that may be too wide."]}, "run_times": {"this_property": ["HSE06 single point (56 atoms, 8 k-points): 2.5 min on 16 vCPUs (AMD EPYC).", "r²SCAN DFPT permittivity and Born charges with their ground state (56 atoms, 36 k-points, 144-point k-mesh for the field's response in a reduced basis): 7.7 min on 16 vCPUs (AMD EPYC).", "pydefect, image-charge correction: 2 s on 4 vCPUs (AMD EPYC).", "HSE06 ΔSCF core-level binding energy from a ground state and a spin-polarised core-hole run, 7 runs (112 atoms, 4 k-points): 19 to 38 min each on 32 vCPUs, summing to 3.4 h.", "r²SCAN+rVV10 single point (56 atoms, 8 k-points): 26 s on 4 vCPUs (Intel Xeon).", "r²SCAN single point (56 atoms, 8 k-points): 39 s on 4 vCPUs (Intel Xeon).", "r²SCAN ΔSCF core-level binding energy from a ground state and a spin-polarised core-hole run, 7 runs (112 atoms, 4 k-points): 84 s to 2.1 min each on 16 vCPUs (AMD EPYC), summing to 12 min.", "Together these used 114 vCPU-hours."]}}